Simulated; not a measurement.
{"formula": "RbCe2SbS8", "space_group": "Cm", "property": "refractive index and optical absorption", "method": {"name": "r²SCAN+rVV10 by independent particles, moved to HSE06's gap, without excitons, local fields, phonons or spin–orbit coupling", "program": "dft", "known_error": "In our tests on 54 crystals with direct gaps over 1.2 eV, it missed the refractive index measured below the gap by 3% on average, while Abbe numbers were about a quarter too high, and absorption near the edge was often only half the measured."}, "notes": ["The onsets share the error of HSE06's gap. In our three tests on gaps that end in an empty f level, HSE06 without spin–orbit coupling lay 0 to 1.1 eV above the measured optical gap.", "Coordinates of k are in the reciprocal axes of the conventional cell.", "The remaining notes are on the crystal's structure and ground state.", "r²SCAN leaves the 4f electron of trivalent Ce at the Fermi level, which can make an insulator a metal. A partly filled 4f shell has several states in r²SCAN, and a calculation can end in one that is up to 0.1 eV per atom above the lowest.", "Without spin–orbit coupling, a narrow gap in r²SCAN+rVV10 of a compound of Sb, Te, Hg or Tl can be too wide as well as too narrow.", "With spin–orbit coupling a gap in r²SCAN+rVV10 is usually too narrow, so it needn't be nearer the real one than the gap without."], "caution": "Some of these results are doubtful; see the notes after them.", "structure": {"cell": {"a": 8.073, "b": 11.211, "c": 7.159, "beta": 106.63}, "sites": [["Rb", "2a", 0, 0, 0], ["Ce", "4b", 0.1308, 0.2497, 0.5331], ["Sb", "2a", 0.4579, 0, 0.839], ["S", "2a", 0.1622, 0, 0.6198], ["S", "2a", 0.6434, 0, 0.6225], ["S", "4b", 0.3208, 0.167, 0.2809], ["S", "4b", 0.3156, 0.3502, 0.293], ["S", "4b", 0.4487, 0.238, 0.8012]], "relaxed_in": "r²SCAN+rVV10", "starting_structure": "a guess, made by putting other elements into another crystal's structure, and relaxing or resizing it with learned potentials"}, "values": {"refractive_index_at_long_wavelengths": 2.64, "electronic_permittivity": 6.99, "refractive_index_at_589_nm": 3.42, "refractive_index_at_589_nm_by_polarisation": {"perpendicular to the ab plane": 2.9, "along a": 3.53, "along b": 3.76}, "birefringence_at_long_wavelengths": 0.387, "birefringence_at_589_nm": 0.862, "abbe_number": null, "onset_of_direct_absorption_at_1_per_μm_eV": 1.95, "onset_above_band_gap_eV": 0.05, "onset_of_direct_absorption_at_10_per_μm_eV": 2.17, "direct_absorption_at_589_nm_per_μm": 7.5, "efficiency_of_an_ideal_solar_cell_0.5_μm_thick_by_direct_absorption_percent": 23.6}, "ground_state": {"method": "r²SCAN+rVV10", "program": "dft", "energy_above_hull_meV_per_atom": 4, "magnetic_order": "none"}, "notes_on_the_results": {"notes": ["Every transition is moved up by 0.79 eV, which makes the least direct gap 1.90 eV, as in HSE06. That is also its band gap.", "The transition across r²SCAN+rVV10's least direct gap, at a point near k = (0.12, 0, 0.2), is forbidden or nearly so: its Kane energy 2|p|²/m is under 0.01 eV. The first transition at that point whose mean Kane energy is 1 eV or more lies 2.91 eV higher.", "The polarisations' onsets lie close together: their spread, from where one reaches 1 per μm to where all do, is 0.04 eV.", "Up to 9 eV, the mean ε₂, smoothed by 0.1 eV, has peaks of 7.6 at 2.4 eV, 7.5 at 5.5 eV and 7.7 at 7.6 eV.", "Light of 589 nm lies above the direct gap, so the index there is the real part of a complex one, which we haven't tested and which can change fast with the wavelength. The mean index doesn't rise from 656 nm to 486, where it is 3.21 and 2.63, so it has no Abbe number.", "Sunlight (AM1.5G) offers 17.0 mA/cm² above the band gap of 1.90 eV, of which a film 500 nm thick on a mirror, with no reflection at its front, absorbs 16.1. With only the radiative loss of a perfect absorber with that gap, a film's efficiency would be 23.6%.", "Local fields, which are strong in a molecule or a molecular ion, would lower the index most along its bonds, and can halve the birefringence. If p, d or f levels of Sb form a band edge, spin–orbit coupling mixes them, which can brighten a weak or forbidden transition, though not one that parity forbids. r²SCAN+rVV10 misplaces the f levels of Ce, so the transitions from or to them are unreliable.", "Spin–orbit coupling, which is left out, narrows the least direct gap by 0.16 eV, and may move the onsets by as much. The absorption at 589 nm could then be much stronger.", "The remaining notes are on the crystal's structure and ground state.", "Its Ce comes out tetravalent, with no moment, which is doubtful in a compound without N, O, F or Cl: in our tests Ce was trivalent in all 30 such compounds that had a gap and a measured structure, though most of their formulas ask for that. So the real crystal, if it exists, may have moments on Ce, and then a narrower gap or none, whatever the method's usual error."]}, "run_times": {"this_property": ["HSE06 single point with band energies (12 atoms, 45 k-points, bands at 8 k-points): 2.4 min on 16 vCPUs (AMD EPYC).", "r²SCAN+rVV10 single point with independent-particle optics (12 atoms, 60 k-points, 30-point k-mesh for the optics, 129 bands, k·p interpolation between the k-points): 1.8 min on 4 vCPUs (Intel Xeon).", "r²SCAN+rVV10 single point with independent-particle optics (12 atoms, 60 k-points, 1 k-point for the optics, 43 empty bands): 89 s on 4 vCPUs (Intel Xeon).", "Together these used 52 vCPU-minutes."]}}